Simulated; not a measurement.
{"formula": "La2YScS6", "space_group": "P2_1/c", "property": "Seebeck coefficient against doping and temperature", "of": {"carriers": "electrons"}, "method": {"name": "Boltzmann equation at a constant relaxation time, on r²SCAN's bands with spin–orbit coupling", "program": "The DFT code and BoltzTraP2 26.3.1", "known_error": "In our only tests with gaps over 1 eV in r²SCAN, on three oxides and TiCoSb, whose gaps reach 2.2 eV, it fell short of all 14 measured coefficients, typically by a third. Our checks add no k-points between the lines that a note describes, so a value can occasionally be off by several times what they show, above all where many bands cross near an edge, as in a supercell."}, "notes": ["Each mass is that of one parabolic band with as many electrons and the same conductivity or Seebeck coefficient.", "The values without an axis are for grains of all orientations side by side. In so low a symmetry the axes are the conductivity's principal ones, which are found anew at each doping and temperature.", "While one sign of carrier conducts, the coefficient depends on how the relaxation time changes with energy, and not on its length. The second set of values has scattering in proportion to the density of states, which in doped crystals missed measurements by more, nearly always falling short, and sometimes had the wrong sign.", "Doping only moves the Fermi level in the static crystal's bands, which is crude at 10²¹ per cm³. Phonon drag and polarons are left out, and whether the crystal can be so doped or so heated isn't calculated.", "The remaining notes are on the crystal's structure and ground state.", "The gap in r²SCAN is typically 20 to 30% too narrow, by our tests."], "caution": "Some of these results are doubtful; see the notes after them.", "structure": {"cell": {"a": 6.696, "b": 7.32, "c": 11.844, "beta": 123.84}, "sites": [["La", "4e", 0.2849, 0.0918, 0.7512], ["Y", "2a", 0, 0, 0], ["Sc", "2d", 0.5, 0, 0.5], ["S", "4e", 0.1272, 0.0435, 0.2576], ["S", "4e", 0.2519, 0.6831, 0.0639], ["S", "4e", 0.3914, 0.1943, 0.0655]], "relaxed_in": "r²SCAN", "starting_structure": "a calculated one from the Alexandria database"}, "values": {"net_doping_per_cm3": [1e+18, 1e+19, 1e+20, 1e+21], "seebeck_coefficient_microvolt_per_K": {"300 K": [-557, -362, -192, -101], "600 K": [-710, -512, -320, -156], "900 K": [-773, -575, -378, -192]}, "seebeck_coefficient_with_scattering_by_density_of_states_microvolt_per_K": {"300 K": [-472, -276, -96, 5], "600 K": [-594, -396, -203, -52], "900 K": [-672, -474, -278, -106]}, "seebeck_coefficient_by_axis_microvolt_per_K": {"best conducting": {"300 K": [-546, -350, -181, -110], "600 K": [-706, -508, -318, -156], "900 K": [-770, -572, -375, -188]}, "second": {"300 K": [-562, -366, -192, -81], "600 K": [-690, -493, -299, -126], "900 K": [-746, -548, -352, -228]}, "third": {"300 K": [-585, -390, -220, -110], "600 K": [-746, -548, -355, -187], "900 K": [-810, -611, -413, -159]}}, "conductivity_over_relaxation_time_1e18_per_ohm_m_s": {"300 K": [0.019, 0.18, 1.7, 11], "600 K": [0.011, 0.11, 1.1, 8.6], "900 K": [0.0082, 0.081, 0.8, 6.9]}, "conductivity_over_relaxation_time_by_axis_1e18_per_ohm_m_s": {"best conducting": {"300 K": [0.029, 0.29, 2.5, 15], "600 K": [0.017, 0.17, 1.6, 12], "900 K": [0.012, 0.12, 1.1, 9.9]}, "second": {"300 K": [0.018, 0.18, 1.6, 10], "600 K": [0.01, 0.1, 0.99, 7.2], "900 K": [0.0066, 0.066, 0.65, 5.7]}, "third": {"300 K": [0.009, 0.09, 0.87, 7.3], "600 K": [0.0072, 0.072, 0.71, 6.3], "900 K": [0.0061, 0.061, 0.61, 5.2]}}, "fermi_level_above_the_conduction_band_bottom_eV": {"300 K": [-0.1, -0.04, 0.03, 0.13], "600 K": [-0.29, -0.17, -0.04, 0.1], "900 K": [-0.51, -0.33, -0.15, 0.05]}, "conductivity_mass_in_electron_masses": {"300 K": [1.5, 1.5, 1.7, 2.6], "600 K": [2.5, 2.5, 2.6, 3.3], "900 K": [3.5, 3.5, 3.5, 4.1]}, "seebeck_mass_in_electron_masses": {"300 K": [1.6, 1.7, 1.9, 3.6], "600 K": [2.7, 2.7, 2.8, 3.2], "900 K": [2.9, 2.9, 2.9, 3.0]}, "highest_power_factor_over_relaxation_time_1e10_W_per_m_K2_s": {"300 K": 11, "600 K": 21, "900 K": 26}, "doping_at_that_power_factor_per_cm3": {"300 K": 9e+20, "600 K": 9e+20, "900 K": 1e+21}, "seebeck_coefficient_at_that_power_factor_microvolt_per_K": {"300 K": -104, "600 K": -160, "900 K": -192}, "gap_of_these_bands_eV": 2.33}, "ground_state": {"method": "r²SCAN", "program": "dft", "energy_above_hull_meV_per_atom": 12, "magnetic_order": "none"}, "notes_on_the_results": {"notes": ["The bands have a gap of 2.33 eV, against a gap of 2.34 eV without spin–orbit coupling. r²SCAN puts empty f bands too low and filled ones too high, so these results would be unreliable if the narrow f bands of La lay near a band edge, which this calculation doesn't tell.", "Within 0.3 eV of their bottom, the conduction bands have minima at Γ (one valley), at Γ (one valley, 0.14 eV higher), at the zone-boundary point k = (0.5, 0.5, −0.5) (one valley, 0.14 eV higher), at the zone-boundary point k = (0.5, 0.5, −0.5) (one valley, shared by 2 bands, 0.25 eV higher) and further off at other points. Here k is in the reciprocal axes of the conventional cell. Valleys with a barrier of under 15 meV between them count as one. Where two bands cross, the interpolation can make the crossing look like a valley.", "The sums count the calculated bands' states within 1.2 eV of the band edges, with BoltzTraP2's limit on the Fermi function's argument (fd._FD_XMAX) set to 60. For the second set, our script finds the mean squared velocity at each energy in bins of 0.005 meV, on up to eight randomly shifted k-meshes. Some of the higher conduction bands in that range were left out, which can make the values at 900 K slightly off.", "BoltzTraP2 interpolated the bands from 474 k-points that symmetry leaves distinct, and misses further points near the edges by about 1 meV. The crystal's lattice planes lie up to 9.8 Å apart, so each k-point near a band edge was put on a line of 12 across the zone, at right angles to those planes. As a check, the sums were repeated with lines of half as many, and with a Fourier series that is smoother from one line to the next, each time with other random shifts. That changes the given tables of Seebeck coefficients and conductivities by 1% or less, with a coefficient's size taken as at least 86 μV/K and at most 500.", "The highest power factor is sought among the dopings of 10¹⁷ to 10²¹ per cm³ that give the coefficient the carriers' own sign, and leave the Fermi level within 0.5 eV of the gap. At 900 K it is still rising at one of those limits."]}, "run_times": {"this_property": ["r²SCAN+SOC single point with band energies, 3 runs (20 atoms, 24 k-points): from 28 s (bands at 32 k-points) to 50 s (bands at 91 k-points) on 16 vCPUs (AMD EPYC), summing to 1.8 min.", "r²SCAN+SOC single point with band energies, 2 runs (20 atoms, 24 k-points): 2.5 min (bands at 166 k-points) and 4.8 min (bands at 167 k-points) on 16 vCPUs (Intel Xeon).", "BoltzTraP2, band interpolation and Boltzmann transport, 3 runs (20 atoms, 31 bands): from 14 s to 19 s (both of those: 474 irreducible k-points) on 4 vCPUs (AMD EPYC), summing to 47 s.", "BoltzTraP2, band interpolation and search for valleys (20 atoms, 31 bands, 147 irreducible k-points): 2 s on 4 vCPUs (Intel Xeon).", "Together these used 2.5 vCPU-hours."]}}